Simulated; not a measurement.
{"formula": "CsHgBr2", "space_group": "I-42m", "property": "spin–orbit splittings at the band edges", "method": {"name": "r²SCAN with spin–orbit coupling", "program": "dft", "known_error": "In our tests on 11 semiconductors with no atom heavier than tellurium, r²SCAN's split-off energies were typically 5% under the measured ones (in Carrier and Wei, arXiv:cond-mat/0403409), while its gaps are usually too narrow, and its spin splittings have had only one test against measurement (Sakano et al., arXiv:1205.3005)."}, "notes": ["The bands, and so the gap, were made self-consistent with spin–orbit coupling, with no atom moved.", "Coordinates of k are in the reciprocal axes of the conventional cell."], "caution": "The crystal's structure or ground state is in some doubt; see the notes after the results.", "values": {"r²SCAN_gap_without_the_coupling_eV": 0.9, "r²SCAN_gap_with_the_coupling_eV": 0.91, "valence_top_at": "zone-boundary point k = (0, 0, 1)", "conduction_bottom_at": "zone-boundary point k = (0, 0, 1)", "valence_spin_splitting_meV": 0, "valence_spin_splitting_coefficient_α_eV_Å": "under 0.05", "conduction_spin_splitting_meV": 0, "conduction_spin_splitting_coefficient_α_eV_Å": 0.06}, "structure": {"cell": {"a": 7.892, "c": 9.617}, "sites": [["Cs", "4c", 0, 0.5, 0], ["Hg", "4e", 0, 0, 0.1372], ["Br", "8i", 0.2132, 0.2132, 0.2739]], "relaxed_in": "r²SCAN+rVV10", "starting_structure": "a calculated one from the Alexandria database"}, "ground_state": {"method": "r²SCAN+rVV10", "program": "dft", "energy_above_hull_meV_per_atom": 36, "magnetic_order": "none"}, "notes_on_the_results": {"notes": ["Without the coupling, neither edge is a threefold level that lies clear of the other bands, so no split-off energy is given.", "Spins at the valence edge: the band's two branches lie within 1 meV of each other. Near the zone-boundary point k = (0, 0, 1) they have no splitting that is linear in k, or one with a coefficient under 0.05 eV Å. The fit gives about 0.009, which is too small to be resolved here.", "Spins at the conduction edge: the band's two branches lie within 1 meV of each other. Near the zone-boundary point k = (0, 0, 1) they part by 2αk, with a linear coefficient α of 0.06 eV Å across [0 0 1] and next to nothing along it. The spins turn the opposite way to k as k goes round the point, in Dresselhaus's pattern. Their component along any one axis makes up at most 50% of their squared length, with each direction of k weighted by its splitting squared. Rashba's pattern makes up 0% of the spins' squared length, with the same weights.", "The remaining notes are on the crystal's structure and ground state.", "The crystal's relaxation began in space group Cm with 8 atoms in the primitive cell, and ended within 0.03 Å of the higher symmetry of space group I-42m.", "At its size, the gap in r²SCAN+rVV10 is typically 20 to 40% too narrow, by our tests, and can be under half the real one."]}, "run_times": {"this_property": ["r²SCAN single point, 2 runs (8 atoms): 13 s (3×3×3 k-mesh) and 32 s (5×5×5 k-mesh) on 4 vCPUs (Intel Xeon).", "r²SCAN single point with band energies, 2 runs (8 atoms, 3×3×3 k-mesh): 16 s (bands at 31 k-points) and 41 s (bands at 83 k-points) on 4 vCPUs (Intel Xeon).", "r²SCAN+SOC single point with band energies (8 atoms, 3×3×3 k-mesh, with a search for the band edges over many further k-points): 70 s on 16 vCPUs (Intel Xeon).", "Together these used 25 vCPU-minutes."]}}